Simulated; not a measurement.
{"material": "amorphous Co₆₇B₁₂Fe₁₁Ta₁₀", "nominal_atomic_percent": {"B": 12.0, "Co": 67.0, "Fe": 11.0, "Ta": 10.0}, "how_its_cells_were_made": "The learned potential PET-OMat-S 1.0 cooled 4 melts of about 100 atoms (starting temperature 3600 to 4400 K) at 99 to 120 K/ps, with its pressure corrected to DFT's, to 45% of their starting temperature, and then to 300 K in a few ps. VASP, in r²SCAN at one k-point, with collinear spin from a ferromagnetic start, then relaxed each glass's atoms and volume at 0 K. So fast a quench leaves more disorder than a real glass has, and the composition may really crystallise or unmix.", "cell": "Number 3 of 4. One cell's values scatter about the glass's.", "atoms_in_the_cell": {"B": 12, "Co": 66, "Fe": 11, "Ta": 10}, "structure": {"method": "A learned potential's quench, relaxed in r²SCAN by VASP.", "cubic_cell_side_angstrom": 10.314, "positions_angstrom": {"B": [[5.05, 0.66, 5.21], [1.03, 4.48, 4.96], [7.12, 8.04, 2.75], [1.02, 2.33, 2.51], [8.96, 10.01, 5.41], [1.78, 6.98, 9.77], [4.26, 8.58, 3.1], [5.46, 2.81, 2.18], [7.99, 2.47, 4.55], [10.13, 5.79, 1.56], [9.03, 2.09, 7.52], [3.75, 1.7, 4.57]], "Co": [[3.29, 3.8, 4.81], [5.89, 3.32, 8.79], [7.33, 3.41, 0.47], [3.2, 7.56, 8.37], [1.91, 3.82, 6.77], [9.79, 3.24, 1.43], [8.3, 6.25, 6.56], [3.25, 9.86, 4.62], [9.36, 1.55, 5.64], [0.87, 0.99, 0.92], [8.7, 8.69, 4.01], [4.13, 7.52, 4.82], [3.19, 6.8, 2.7], [3.75, 7.39, 0.37], [5.64, 7.74, 9.31], [1.71, 9.02, 10.03], [8.6, 4.93, 2.56], [7.33, 2.63, 6.47], [9.72, 5.71, 8.43], [3.17, 1.42, 6.61], [4.04, 9.56, 9.57], [3.25, 2.48, 2.72], [1.33, 7.11, 1.39], [7.7, 1.53, 8.9], [1.88, 5.5, 8.37], [9.78, 5.98, 4.35], [8.05, 9.48, 10.13], [5.9, 1.07, 6.95], [4.56, 3.33, 6.77], [7.66, 4.45, 4.7], [8.64, 5.35, 0.23], [9.06, 7.27, 2.23], [2.16, 1.15, 9.18], [8.24, 7.98, 8.33], [7.55, 9.9, 2.15], [4.5, 3.22, 0.45], [5.63, 2.79, 4.42], [7.33, 8.98, 6.21], [1.82, 9.78, 7.66], [3.43, 0.95, 0.82], [0.78, 5.06, 0.02], [4.11, 4.63, 2.59], [7.43, 2.24, 2.62], [5.43, 8.95, 1.31], [7.12, 5.91, 8.87], [4.48, 1.39, 8.75], [6.37, 9.75, 8.5], [10.18, 10.25, 9.35], [5.95, 8.88, 4.26], [10.12, 9.28, 1.53], [7.19, 6.74, 4.43], [9.74, 3.36, 3.86], [0.75, 1.58, 7.32], [5.51, 6.84, 2.55], [1.8, 0.38, 3.0], [8.15, 3.89, 8.42], [0.74, 10.02, 5.46], [8.75, 1.23, 0.72], [0.78, 6.12, 6.39], [2.22, 7.98, 6.14], [1.98, 3.0, 0.67], [2.33, 6.02, 4.63], [0.67, 7.8, 8.12], [7.15, 0.62, 4.67], [6.41, 4.57, 2.66], [3.6, 5.66, 6.6]], "Fe": [[3.04, 3.35, 8.79], [5.7, 5.36, 0.55], [7.26, 7.35, 0.68], [9.71, 8.1, 6.13], [9.84, 7.5, 10.16], [6.43, 4.72, 6.73], [2.88, 9.11, 1.74], [3.05, 5.21, 0.47], [8.86, 10.25, 7.5], [5.13, 5.34, 4.66], [4.58, 5.43, 8.72]], "Ta": [[9.55, 0.81, 3.25], [10.29, 2.85, 9.32], [4.31, 9.42, 6.9], [5.78, 7.15, 6.82], [5.05, 0.6, 2.94], [1.45, 4.62, 2.71], [1.04, 8.16, 3.71], [9.62, 4.0, 6.36], [1.41, 2.12, 4.83], [6.1, 1.11, 0.43]]}}, "density": {"method": "The volume that VASP's r²SCAN gave after the learned potential's quench.", "known_error": "Against 31 measured amorphous metals it was 3% high on average, and its root-mean-square error in a change was 9%.", "g_per_cm3": 9.75}}